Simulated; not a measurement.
{"formula": "Pt2PdIn", "space_group": "P4/mmm", "property": "electron–phonon coupling and superconductivity", "method": {"name": "Harmonic phonons and their coupling to the electrons by linear response in PBEsol, with spin–orbit coupling, and then the isotropic Eliashberg equations, with an assumed μ* of 0.13, the conventional value (arXiv:cond-mat/9604124), which we take at the phonons' root mean square energy", "program": "dft", "known_error": "In our tests on 11 heavy superconductors it gave 0.4 to 3.4 times the measured transition temperatures, and typically 0.8 times."}, "notes": ["The mesh of phonons stands for a supercell 12 Å wide. The electrons' smearing of 0.4 eV, with which the phonons were calculated, can hide a weak charge-density wave. For the sums over the Fermi surface, the phonons and their coupling were interpolated onto a much denser mesh.", "A transition temperature of zero means that none was found down to 0.1 K.", "It's in PBEsol since we don't run r²SCAN's linear response with spin–orbit coupling."], "caution": "Some of these results are doubtful; see the notes after them.", "structure": {"cell": {"a": 3.988, "c": 4.052}, "sites": [["Pt", "2e", 0, 0.5, 0.5], ["Pd", "1a", 0, 0, 0], ["In", "1c", 0.5, 0.5, 0]], "relaxed_in": "r²SCAN", "starting_structure": "a calculated one from the Alexandria database"}, "values": {"electron_phonon_coupling_lambda": 0.32, "lambda_by_the_element_that_moves": {"Pt": 0.2, "Pd": 0.06, "In": 0.06}, "three_lowest_branches_share_of_lambda_percent": 46, "most_strongly_coupled_share_of_the_zone_that_gives_half_of_lambda_percent": 45, "superconducting_temperature_K": 0.0, "superconducting_temperature_at_other_mu_star_K": {"0.10": 0.11, "0.16": 0}, "superconducting_temperature_anisotropic_K": 0.0, "sommerfeld_coefficient_with_phonon_enhancement_mJ_per_K2_per_mol_of_formula_units": 9.7, "states_of_both_spins_at_fermi_level_per_eV_per_atom": 0.78, "plasma_energy_eV": 4.0, "root_mean_square_fermi_speed_1e6_m_per_s": 0.36, "coupling_weighted_logarithmic_mean_phonon_energy_meV": 11, "coupling_weighted_root_mean_square_phonon_energy_meV": 13, "lambda_times_mean_square_phonon_energy_meV2": 52, "phonon_energy_below_which_half_of_lambda_lies_meV": 11, "highest_phonon_energy_meV": 25}, "ground_state": {"method": "r²SCAN", "program": "dft", "energy_above_hull_meV_per_atom": 5, "magnetic_order": "none"}, "notes_on_the_results": {"notes": ["The values aren't for the structure given, but for the one to which it relaxes again in PBEsol without spin–orbit coupling, where its volume is 1.8% smaller.", "With an eighth of the points on the mesh for the Fermi surface, λ comes out within 1%. The full mesh's density of states is within 3% of the converged one. The phonons' own mesh wasn't refined. The phonons were calculated directly at none of the wavevectors that would double the primitive cell, so an instability there could be missed."]}, "run_times": {"this_property": ["PBEsol single point (4 atoms, 128 k-points): 15 s on 4 vCPUs (Intel Xeon).", "PBEsol relaxation, 2 runs (4 atoms, 5 steps): 22 s (588 k-points) and 79 s (3,168 k-points) on 4 vCPUs (Intel Xeon).", "PBEsol+SOC DFPT electron–phonon coupling with its ground state, Boltzmann resistivity and Eliashberg equations (4 atoms, 9×9×9 k-mesh, 3×3×3 q-mesh, 22×22×22 fine k- and q-mesh): 11 min on 60 vCPUs (Intel Xeon).", "Together these used 11 vCPU-hours."]}}